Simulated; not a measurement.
{"formula": "SrBiO3", "space_group": "C2/c", "property": "orbital make-up of the electronic states", "method": {"name": "r²SCAN, with Löwdin's projections of the states", "program": "our DFT code", "known_error": "In our tests on 61 crystals, our DFT code and VASP agreed within 0.05 eV on a centre and 1 point on a share nine times in ten, but another choice of orbitals often changes a share by 10 to 60% of itself, and typically moves a centre by 0.1 eV, or by 0.3 for an early metal's d and 0.7 for a metal's p."}, "notes": ["Our DFT code projects the states on free atoms' orbitals, made orthogonal by Löwdin's method, and our own script averages over energy, so counts and shares are approximate.", "A shell's centre is the mean energy of the middle 80% of its filled states, over all its element's atoms, and its marks are the means around their 10% and 90% points. Its count includes its share of the bonds, so a formally empty shell has one too.", "What a shell has below the lowest energy that is counted, as in the 2s bands of N, O and F, is left out, so its count can be short.", "Energies are from the valence-band top, and states are counted down to −12 eV, or −17 for Bi 6s. A shell may have gaps between its marks, so its centre is a mean and needn't be a level. Weight in a distant band can pull a mark far out, and the centre too.", "The shares of the highest filled and the lowest empty state are means over any states that are degenerate with them. Those within 0.3 eV can differ, since a flatter band nearby can outweigh that state.", "The rest of the states lies in shells that aren't named, such as most elements' outer s, or in no orbital, as between the atoms. Most metals' empty p shells aren't projected on, so their neighbours' counts and shares take in part of that weight.", "The empty d shell of Sr is projected on for the shares, and not for the counts.", "The d shell of Sr is wide enough to take in part of the neighbours' states, so its weight in the filled states can be too high.", "These states are calculated without spin–orbit coupling, which would split Bi 6p."], "values": {"filled_shells": {"Bi 6s": {"electrons_per_atom": 1.4, "centre_eV": -8.87, "lower_mark_eV": -10.8, "upper_mark_eV": -1.5}, "Bi 6p": {"electrons_per_atom": 1.2, "centre_eV": -4.45, "lower_mark_eV": -5.8, "upper_mark_eV": -2.8}, "O 2p": {"electrons_per_atom": 5.1, "centre_eV": -2.64, "lower_mark_eV": -5.3, "upper_mark_eV": -1.5}}, "shares_within_0.3_eV_of_the_valence_band_top_percent": {"O 2p": 72, "Bi 6s": 20, "Bi 6p": 2, "Sr 4d": 2, "the rest": 4}, "shares_within_0.3_eV_of_the_conduction_band_bottom_percent": {"O 2p": 48, "Bi 6s": 27, "Bi 6p": 15, "Sr 4d": 2, "the rest": 8}, "shares_of_the_highest_filled_state_percent": {"O 2p": 73, "Bi 6s": 20, "Bi 6p": 2, "Sr 4d": 1, "the rest": 3}, "shares_of_the_lowest_empty_state_percent": {"O 2p": 47, "Bi 6s": 25, "Bi 6p": 16, "Sr 4d": 2, "the rest": 9}}, "structure": {"cell": {"a": 10.582, "b": 6.047, "c": 10.328, "beta": 109.21}, "sites": [["Sr", "8f", 0.1371, 0.2038, 0.6311], ["Bi", "4c", 0.25, 0.25, 0], ["Bi", "4e", 0, 0.276, 0.25], ["O", "8f", 0.0786, 0.2313, 0.0647], ["O", "8f", 0.1523, 0.4587, 0.8309], ["O", "8f", 0.1759, 0.027, 0.3736]], "relaxed_in": "r²SCAN", "starting_structure": "a calculated one from the Alexandria database"}, "ground_state": {"method": "r²SCAN", "program": "our DFT code", "energy_above_hull_meV_per_atom": 14, "magnetic_order": "none"}, "notes_on_the_results": {"notes": ["The remaining notes are on the crystal's structure and ground state.", "The crystal lies 14 meV per atom above another structure of this formula, a measured one (COD 1008815) in space group P2_1/c.", "At its size, the gap in r²SCAN is typically 20 to 40% too narrow, by our tests, and can be under half the real one."]}, "run_times": {"this_property": ["Our DFT code, r²SCAN single point with density of states, 2 runs (20 atoms, 108 k-points, 726-point k-mesh for the density of states): 47 to 52 s each on 16 vCPUs (AMD EPYC).", "Of these, the runs added for the analysis of the shells (methods run: r²SCAN) used 14 vCPU-minutes.", "Of these, the runs added for the analysis of the band edges (methods run: r²SCAN) used 13 vCPU-minutes.", "A calculation may also rest on runs that weren't added for it."]}}